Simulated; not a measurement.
{"formula": "La4BiPS2", "space_group": "P2/m", "property": "orbital make-up of the electronic states", "method": {"name": "r²SCAN+rVV10, with Löwdin's projections of the states", "program": "our DFT code", "known_error": "In our tests on 61 crystals, our DFT code and VASP agreed within 0.05 eV on a centre and 1 point on a share nine times in ten, but another choice of orbitals often changes a share by 10 to 60% of itself, and typically moves a centre by 0.1 eV, or by 0.3 for an early metal's d and 0.7 for a metal's p."}, "notes": ["Our DFT code projects the states on free atoms' orbitals, made orthogonal by Löwdin's method, and our own script averages over energy, so counts and shares are approximate.", "A shell's centre is the mean energy of the middle 80% of its filled states, over all its element's atoms, and its marks are the means around their 10% and 90% points. Its count includes its share of the bonds, so a formally empty shell has one too.", "Energies are from the Fermi level, and states are counted down to −12 eV, or −17 for La 5d, Bi 6s, Bi 6p, P 3p and S 3p. A shell may have gaps between its marks, so its centre is a mean and needn't be a level. Weight in a distant band can pull a mark far out, and the centre too.", "Densities of states are of both spins, and are converged to about 5%, except beside narrow peaks and in dips. Those at the Fermi level are averaged over about 0.1 eV, so beside a steep edge they take in its tail.", "The rest of the states lies in shells that aren't named, such as most elements' outer s, or in no orbital, as between the atoms. Most metals' empty p shells aren't projected on, so their neighbours' counts and shares take in part of that weight.", "The d shell of La is wide enough to take in part of the neighbours' states, so its weight in the filled states and at the Fermi level can be too high.", "The f shell of La is empty in the free atom, so its count is mixed in from other states, and its weight in the filled states and at the Fermi level depends much on the projection.", "These states are calculated without spin–orbit coupling, which would split Bi 6p."], "structure": {"cell": {"a": 7.414, "b": 4.322, "c": 7.56, "beta": 109.49}, "sites": [["La", "2m", 0.2536, 0, 0.7366], ["La", "2n", 0.2658, 0.5, 0.2714], ["Bi", "1a", 0, 0, 0], ["P", "1f", 0, 0.5, 0.5], ["S", "1e", 0.5, 0.5, 0], ["S", "1g", 0.5, 0, 0.5]], "relaxed_in": "r²SCAN+rVV10", "starting_structure": "a calculated one from the Alexandria database"}, "values": {"filled_shells": {"La 5d": {"electrons_per_atom": 2.0, "centre_eV": null, "lower_mark_eV": null, "upper_mark_eV": -0.4}, "La 4f": {"electrons_per_atom": 0.2, "centre_eV": -2.15, "lower_mark_eV": -4.9, "upper_mark_eV": -0.2}, "Bi 6s": {"electrons_per_atom": 1.5, "centre_eV": -10.72, "lower_mark_eV": -10.8, "upper_mark_eV": -10.6}, "Bi 6p": {"electrons_per_atom": 3.6, "centre_eV": -2.15, "lower_mark_eV": -3.1, "upper_mark_eV": -1.5}, "P 3p": {"electrons_per_atom": 3.8, "centre_eV": -2.52, "lower_mark_eV": -3.1, "upper_mark_eV": -2.0}, "S 3p": {"electrons_per_atom": 4.6, "centre_eV": -4.38, "lower_mark_eV": -4.9, "upper_mark_eV": -3.3}}, "states_at_the_fermi_level_per_eV_per_atom": 0.41, "mean_states_per_eV_per_atom_in_ranges_from_the_fermi_level": {"−1.5 to 0 eV": 0.2, "−0.3 to 0 eV": 0.41, "0 to 0.3 eV": 0.38, "0 to 1.5 eV": 0.72}, "shares_at_the_fermi_level_percent": {"La 5d": 73, "La 4f": 13, "Bi 6p": 4, "S 3p": 3, "P 3p": 2, "the rest": 5}, "states_at_the_fermi_level_per_eV_per_atom_of_its_element": {"La 5d": 0.6, "La 4f": 0.11, "Bi 6s": 0.001, "Bi 6p": 0.13, "P 3p": 0.075, "S 3p": 0.05}}, "ground_state": {"method": "r²SCAN+rVV10", "program": "our DFT code", "energy_above_hull_meV_per_atom": 76, "magnetic_order": "none"}, "notes_on_the_results": {"notes": ["Part of La 5d lies far down, among the s bands, which pull its lower mark down to −8.6 eV, and can pull its centre too, which comes out at −2.97 eV, so neither is given as a value.", "Within 1.5 eV of the Fermi level the density of states, per eV and atom and averaged over about 0.1 eV, is highest (1.32) at the upper end of that range. Within 1.5 eV of the Fermi level it is lowest (0.050) at −1.05 eV."]}, "run_times": {"this_property": ["Our DFT code, r²SCAN+rVV10 single point with density of states (8 atoms, 200 k-points, 1,350-point k-mesh for the density of states): 36 s on 16 vCPUs (AMD EPYC)."]}}